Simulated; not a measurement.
{"formula": "La4Zn", "space_group": "I4/mmm", "property": "optical response and colour of a metal", "method": {"name": "r²SCAN", "program": "dft", "known_error": "In our tests on 21 metals, its reflectance near 633 nm missed the measured one by 4 percentage points in the median, but by 19 to 28 in copper, TiN and AuAl₂, and in an earlier test by 38 in VN."}, "notes": ["The spectrum is that of independent particles, without local fields or spin–orbit coupling. The free electrons' damping isn't calculated, but taken as 0.1 eV. The transitions between bands are smeared by 0.1 eV, and their lifetimes, which would smooth peaks and dips, are left out.", "A reflectance is a flat surface's at normal incidence, and the colour is that of its mirror reflection in daylight. They and ε are means over polarisations. The film is free-standing and has that mean ε, and the sunlight is AM1.5G. The sphere is far smaller than the wavelength, and a value for a range is a mean over photon energy. The dip is the lowest clear local minimum from 390 to 750 nm, and its place is only rough.", "These are the figures of the magnetic order that is given, and can change much with that order. The plasma energy and colour can be far off if the moments are false. r²SCAN misplaces the f levels of La, so the transitions from or to them are unreliable.", "The lowest plasmon is taken as the first energy at which ε₁ rises through zero with an ε₂ under 2, or under 5 if that zero is sharp. The strongest peak of energy loss can lie far higher. Over 8 eV ε₁ often grazes zero, so the plasmon can be many eV wide, and another zero could have counted. Its energy hasn't been tested against measurement.", "The remaining notes are on the crystal's structure and ground state.", "r²SCAN can give a metal moments that are too large, or that the real one lacks, and can choose the wrong order."], "values": {"unscreened_plasma_energy_of_free_electrons_eV": 3.64, "least_unscreened_plasma_energy_over_polarisations_eV": 2.35, "polarisation_of_plasmon_and_onset": "across c", "lowest_plasmon_eV": 9.49, "interband_onset_eV": null, "reflectance_percent": {"450 nm": 67, "550 nm": 63, "633 nm": 62, "650 nm": 63}, "permittivity_at_633_nm": {"ε1": -6.6, "ε2": 23}, "dip_in_reflectance": {"wavelength_nm": 620, "reflectance_percent": 61}, "interband_ε2": {"0.5 eV": 41, "0.75 eV": 38, "1 eV": 36, "1.25 eV": 40, "1.5 eV": 35, "2 eV": 23, "3 eV": 8.9, "5 eV": 3.6}, "plasmonic_quality_−ε1/ε2_at_633_nm": 0.29, "colour_CIELAB": {"L*": 84, "a*": 0, "b*": -3, "C*": 3}, "sunlight_absorbed_by_an_opaque_piece_percent": 36, "daylight_through_a_10_nm_film_percent": 20, "width_of_hyperbolic_range_eV": 0.0, "absorption_of_a_small_sphere_in_water_um2_per_um3": {"400 to 700 nm": 16, "700 to 1350 nm": 4.0}, "mean_interband_ε2_from_800_to_2500_nm": 38}, "structure": {"cell": {"a": 3.829, "c": 23.003}, "sites": [["La", "4e", 0, 0, 0.1936], ["La", "4e", 0, 0, 0.4231], ["Zn", "2a", 0, 0, 0]], "relaxed_in": "r²SCAN", "starting_structure": "a calculated one from the Alexandria database"}, "ground_state": {"method": "r²SCAN", "program": "dft", "energy_above_hull_meV_per_atom": 0, "magnetic_order": "ferromagnetic"}, "notes_on_the_results": {"notes": ["The free electrons' plasma energy is 3.64 eV (4.1 across c and 2.3 along c). The plasmon is given for light polarised across c, where the crystal conducts best. That polarisation's ε₁ first rises through zero at 0.95 eV, but with an ε₂ of 35 that is too damped to count as a plasmon. The lowest zero that is sharp, or has little loss, is the plasmon at 9.49 eV.", "For light polarised across c, the ε₂ of the transitions between bands is already over 1 at 0.3 eV, the lowest energy that is looked at, so no onset is given. A clear window, in which it stays under 1 just above the plasmon, is looked for only where the plasmon lies under 5 eV.", "At 633 nm, depending on the polarisation, it reflects 61% across c and 64% along c, a contrast of 3 points.", "The absorption of a small sphere of it in water has no strong, clear peak between 0.5 and 5 eV, but rises to 145 μm² per μm³ by 5 eV. The sphere's plasmon needs ε₁ near −3.5 and a small ε₂.", "From 0.38 eV to 0.95 eV, ε₁ is negative for one polarisation and positive for another, and that is the widest of several such stretches. But to count as hyperbolic it has to be larger in size than ε₂ in both, and no such range is 0.05 eV wide. Within that stretch it comes nearest at 0.60 eV, where ε is −17 + 49i across c and 15 + 45i along c."]}, "run_times": {"this_property": ["r²SCAN single point with independent-particle optics (5 atoms, 675 k-points, 124 bands, k·p interpolation between the k-points, spin-polarised): 1.9 min on 4 vCPUs (AMD EPYC)."]}}